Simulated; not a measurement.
{"title": "Co-reactant's ligand exchange, on α-cristobalite SiO₂(101) with 4.9 single silanols per nm²: first Si₂Cl₆ binds at O–H and loses Cl as HCl; and in this step H₂O replaces the grafted group's Cl with OH, releasing HCl", "sort": "co-reactant's ligand exchange", "process": "Steps of this sort occur in a co-reactant's half-cycle of atomic layer deposition. These molecules and this surface are one of many combinations that were calculated for comparison, and need not be a working process.", "equation": "O–Si(SiCl₃)Cl₂* + H₂O → O–Si(SiCl₃)Cl(OH)* + HCl", "notation": "A star marks what is bound to the surface. The atoms before a grafted atom count the surface's hydrogens that its ligands have taken, and it may be bonded to more. SiCl₃ is trichlorosilyl.", "surface": "α-cristobalite SiO₂(101) with 4.9 single silanols per nm², carrying the product of O–H* + Si₂Cl₆ → O–Si(SiCl₃)Cl₂* + HCl. Its Si atom is bonded to one O of the face's own", "molecules": ["Si₂Cl₆, hexachlorodisilane (HCDS)", "H₂O, water", "HCl, hydrogen chloride"], "series": [{"series": "on several surfaces: first Si₂Cl₆ binds at X–H and loses Cl as HCl; and in this step H₂O replaces the grafted group's Cl with OH, releasing HCl", "what_changes": "the surface", "here": "α-cristobalite SiO₂(101) with 4.9 single silanols per nm²"}, {"series": "on α-cristobalite SiO₂(101) with 4.9 single silanols per nm²: first a precursor of Si binds at O–H and loses Cl as HCl; and in this step H₂O replaces the grafted group's Cl with OH, releasing HCl", "what_changes": "the rest of the precursor", "here": "Si₂Cl₆"}, {"series": "on α-cristobalite SiO₂(101) with 4.9 single silanols per nm²: first Si₂Cl₆ binds at O–H and loses Cl as HCl; and in this step H₂O replaces the grafted group's L with OH, releasing HL", "what_changes": "which ligand L reacts", "here": "Cl"}, {"series": "on α-cristobalite SiO₂(101) with 4.9 single silanols per nm²: first Si₂Cl₆ binds at O–H and loses Cl as HCl; and in this step HY replaces the grafted group's Cl with Y, releasing HCl", "what_changes": "the molecule HY", "here": "H₂O"}, {"series": "on α-cristobalite SiO₂(101) with 4.9 single silanols per nm²: first Si₂Cl₆ binds at O–H and loses Cl as HCl; and in this step H₂O replaces the grafted group's Cl with OH, releasing HCl, with or without a helper, whose own adsorption counts in energies from the gas", "what_changes": "the helping molecule", "here": "none"}, {"series": "on α-cristobalite SiO₂(101) with 4.9 single silanols per nm²: H₂O replaces one Cl of grafted Si₂Cl₆ after another", "what_changes": "the number of ligands already replaced", "here": 0}], "method": {"slab": "The slab was cut from the bulk crystal, with two sheets of tetrahedra. Its lowest layers are held at the bulk's places, and their cut bonds are capped with H. Its top was annealed with the learned potential PET-MAD-S 1.6, and r²SCAN+rVV10 then chose among several forms. The cell has r²SCAN+rVV10's own lattice constants. For this record DFT relaxed all but the 40 held atoms of the slab's 118 (Si₃₄H₁₅O₆₄Cl₅), in a periodic cell of 12.86 by 12.86 Å at 99° (1.63 nm²) that is 25 Å high.", "dft": "Plane-wave PAW DFT in our DFT code, with a cutoff of 540 eV (around which the plane waves fade out), the Γ point alone, Gaussian smearing of 0.01 eV and a dipole correction. Each gas is one molecule in a box, at the same cutoff. Structures were converged on r²SCAN+rVV10's own forces, to 0.03 eV/Å unless a doubt says otherwise, by our optimiser, in which a learned potential only chooses the next point. Each energy is then a single point with a search for lower electronic states, magnetic ones included. The values in HSE06-D3(BJ), rev-vdW-DF2, RPBE and ωB97M-V are such single points on r²SCAN+rVV10's structures, and not those methods' own minima or saddles. RPBE has no dispersion term, so can put a state that dispersion binds, as it does a large adsorbed molecule, far too high.", "search": "Paths were searched with the potential PET-MAD (PET-MAD-S 1.6, learned from r²SCAN without spin), with D3(BJ) added. From 6 choices of reacting atoms it relaxed 203 poses with the bonds half made, tried to climb from 32 of them to saddles, and drove the bonds from 20 other starts, and found 44 paths, repeats included. The choices were of these sorts: at the grafted Si, with the molecule's hydrogen going straight to the Cl; at the grafted Si, with the molecule's proton passed on by an OH bonded to one Si. A second learned potential made 176 further searches for saddles and relaxed 200 poses of the adsorbed gas. 5 of the lowest paths were then tried in DFT. Each saddle has a negative curvature in DFT, and was followed down on both sides. A lower path, or another reaction altogether, may exist. Any barrier between the gas and the path's start wasn't searched for in DFT.", "clusters": "A value “on a cluster” is the slab's in ωB97M-V, plus the named method's less ωB97M-V's on H10Cl2O3Si3, which is cut from each structure around the reacting atoms, with H on its 7 cut bonds. A gas is its own cluster. Those runs are our DFT code's, all-electron and scalar-relativistic, with the functionals in x2c-TZVPPall with added diffuse functions, and with no counterpoise correction. CCSD(T) is on restricted Hartree–Fock orbitals, with a frozen core and frozen natural orbitals, in x2c-TZVPPall, and MP2 adds the step to x2c-QZVPPall with diffuse functions, without extrapolating. Whatever the cluster leaves out, such as most of a molecule's binding by dispersion, stays the hybrid's. As a test of the cut, the change from r²SCAN+rVV10 to ωB97M-V in the barrier differs by 0.00 eV between cluster and slab, or 0% of that value.", "zero_point_terms": "They are harmonic, from the vibrations of 11 atoms at and around the reacting bonds, with all the others held. Each is for r²SCAN+rVV10's own states, and needn't suit a method whose value is between others.", "warnings": "The optimiser's points go through the program's interface for dynamics, which can warn of a trajectory's energy whenever the search jumps to an unrelated structure. A real change of electronic state at a given structure shows against its single point, and is then listed as a doubt."}, "known_errors": ["This sort of step missed our check against measurements. Against 4 measured apparent activation energies, of silanes with silica's OH and of water with Al–CH₃, with zero-point terms added, r²SCAN+rVV10 was off by 0.27 eV on average (31% of their mean size), and too low in 2. On the same structures the error was 0.26 eV (30%) in HSE06-D3(BJ), 0.28 eV (33%) in rev-vdW-DF2, 0.48 eV (56%) in RPBE. Of 5 differences over 0.3 eV between those cases, r²SCAN+rVV10 had the right sign in 3, and was off by 0.45 eV (55%) on average. One reference was measured in supercritical CO₂, and one is our slope through two measured rates. No barrier of a metal precursor, or on a nitride, was checked. As a rough test of energies, one molecule's ligand exchanges in r²SCAN+rVV10 released this share of a whole cycle's measured heat, which includes the film's condensation: 72% for Al₂O₃.", "In 97 random steps of this kind, searched with one potential, a second search with twice the tries found a path more than 0.1 eV lower, or one with no barrier, in 16, where barriers averaged 0.9 eV. Three slower ones hadn't ended, and neither search can find a mechanism that wasn't among its routes.", "On our structures, mostly of non-metals, VASP's single points repeated 133 of r²SCAN+rVV10's barriers to 0.008 eV on average (1% of their mean size), and 159 reaction energies to 0.012 eV (1%). A finer k-mesh moved such values by under 0.01 eV on average (under 1%), and by 0.17 eV at most.", "Energies are electronic ones, extrapolated to no smearing, with no zero-point, thermal or entropy terms and no spin–orbit coupling. They hold for this slab and coverage, and the slab's size wasn't varied for this case."], "reacting_bonds": {"site_and_mechanism": "at the grafted Si, with the molecule's proton passed on by an OH bonded to one Si", "bonds_to_form": ["Si112–O119", "H120–O97", "H101–Cl118"], "bonds_to_break": ["O119–H120", "O97–H101", "Si112–Cl118"]}, "outcome": "Two saddles were found on the path.", "values": [{"quantity": "barrier", "definition": "The energy of saddle 1 less that of the adsorbed complex. It's the path's largest rise from a minimum to a later saddle. The path itself starts 0.22 eV above the latter, and no barrier between those two was calculated.", "eV": {"r²SCAN+rVV10": 0.54, "CCSD(T) on a cluster": 0.56, "HSE06-D3(BJ)": 0.54, "rev-vdW-DF2": 0.54, "RPBE": 0.47, "ωB97M-V": 0.53}, "agreement": "The slab's 4 methods with dispersion span 0.01 eV, or 2% of r²SCAN+rVV10's value.", "zero_point_term_to_add_eV": {"r²SCAN+rVV10": 0.01}}, {"quantity": "saddle's energy from the gas", "definition": "The energy of saddle 1 less that of the reactants apart. It's negative where the saddle lies below the gas's level.", "eV": {"r²SCAN+rVV10": -0.12, "CCSD(T) on a cluster": -0.03, "HSE06-D3(BJ)": -0.05, "rev-vdW-DF2": -0.04, "RPBE": 0.28, "ωB97M-V": -0.08}, "agreement": "The slab's 4 methods with dispersion agree on the sign, and span 0.08 eV, or 67% of r²SCAN+rVV10's value. RPBE, without dispersion, has the opposite sign to r²SCAN+rVV10.", "zero_point_term_to_add_eV": {"r²SCAN+rVV10": 0.1}}, {"quantity": "reverse barrier", "definition": "The energy of saddle 1 less that of the path's end. It's the largest such rise on the way back from the path's end.", "eV": {"r²SCAN+rVV10": 0.62, "CCSD(T) on a cluster": 0.61, "HSE06-D3(BJ)": 0.59, "rev-vdW-DF2": 0.62, "RPBE": 0.59, "ωB97M-V": 0.55}, "agreement": "The slab's 4 methods with dispersion span 0.07 eV, or 11% of r²SCAN+rVV10's value.", "zero_point_term_to_add_eV": {"r²SCAN+rVV10": 0.07}}, {"quantity": "adsorption energy", "definition": "The energy of the adsorbed complex less that of the reactants apart. It's negative where the gas binds, before it reacts. Only places near the reacting sites were searched.", "eV": {"r²SCAN+rVV10": -0.66, "CCSD(T) on a cluster": -0.59, "HSE06-D3(BJ)": -0.59, "rev-vdW-DF2": -0.58, "RPBE": -0.19, "ωB97M-V": -0.61}, "agreement": "The slab's 4 methods with dispersion agree on the sign, and span 0.08 eV, or 12% of r²SCAN+rVV10's value. RPBE, without dispersion, has the same sign as r²SCAN+rVV10.", "zero_point_term_to_add_eV": {"r²SCAN+rVV10": 0.1}}, {"quantity": "reaction energy", "definition": "The energy of the products apart less that of the reactants apart. It's negative where the step releases energy. The surface after was relaxed from this path's end, and may not be in its lowest form.", "eV": {"r²SCAN+rVV10": -0.29, "CCSD(T) on a cluster": -0.27, "HSE06-D3(BJ)": -0.22, "rev-vdW-DF2": -0.28, "RPBE": -0.34, "ωB97M-V": -0.25}, "agreement": "The slab's 4 methods with dispersion agree on the sign, and span 0.07 eV, or 24% of r²SCAN+rVV10's value. RPBE, without dispersion, has the same sign as r²SCAN+rVV10.", "zero_point_term_to_add_eV": {"r²SCAN+rVV10": -0.03}}, {"quantity": "reaction energy before anything leaves", "definition": "The energy of the path's end less that of the reactants apart.", "eV": {"r²SCAN+rVV10": -0.74, "CCSD(T) on a cluster": -0.64, "HSE06-D3(BJ)": -0.63, "rev-vdW-DF2": -0.67, "RPBE": -0.31, "ωB97M-V": -0.62}, "agreement": "The slab's 4 methods with dispersion agree on the sign, and span 0.12 eV, or 16% of r²SCAN+rVV10's value. RPBE, without dispersion, has the same sign as r²SCAN+rVV10.", "zero_point_term_to_add_eV": {"r²SCAN+rVV10": 0.04}}, {"quantity": "desorption energy of what leaves", "definition": "The energy of the products apart less that of the path's end. It includes the surface's relaxation afterwards, and no barrier to it was searched for.", "eV": {"r²SCAN+rVV10": 0.44, "CCSD(T) on a cluster": 0.37, "HSE06-D3(BJ)": 0.42, "rev-vdW-DF2": 0.38, "RPBE": -0.03, "ωB97M-V": 0.38}, "agreement": "The slab's 4 methods with dispersion agree on the sign, and span 0.06 eV, or 14% of r²SCAN+rVV10's value.", "zero_point_term_to_add_eV": {"r²SCAN+rVV10": -0.06}}], "rate_constants": {"about": "log₁₀ of rates in s⁻¹ over one saddle at one site, by harmonic transition-state theory. Each takes its method's energies, and r²SCAN+rVV10's quantum vibrations of the atoms that the zero-point terms cover, with those under 50 cm⁻¹ raised to that. The spread is that of the methods with dispersion. It isn't the whole error, since tunnelling, other paths, anharmonic motion and the other atoms' entropy are left out. None is given where a barrier is too low for the theory, or from a molecule that the method binds by under 3kT. They haven't been checked against measurements, and aren't rates of growth or etching.", "tables": [{"of": "From the gas over saddle 1. It's for a free site and an ideal gas at 1 Torr, and holds while adsorbed molecules mostly desorb again. None is given where they would mostly fill the site.", "rates": [{"celsius": 100, "log10_per_second": {"r²SCAN+rVV10": 2.5, "CCSD(T) on a cluster": 1.3, "HSE06-D3(BJ)": 1.5, "rev-vdW-DF2": 1.5, "RPBE": -2.9, "ωB97M-V": 1.9}, "spread_in_decades": 1.2}, {"celsius": 200, "log10_per_second": {"r²SCAN+rVV10": 2.4, "CCSD(T) on a cluster": 1.5, "HSE06-D3(BJ)": 1.6, "rev-vdW-DF2": 1.6, "RPBE": -1.9, "ωB97M-V": 1.9}, "spread_in_decades": 0.9}, {"celsius": 300, "log10_per_second": {"r²SCAN+rVV10": 2.4, "CCSD(T) on a cluster": 1.6, "HSE06-D3(BJ)": 1.7, "rev-vdW-DF2": 1.7, "RPBE": -1.2, "ωB97M-V": 2.0}, "spread_in_decades": 0.8}, {"celsius": 400, "log10_per_second": {"r²SCAN+rVV10": 2.4, "CCSD(T) on a cluster": 1.7, "HSE06-D3(BJ)": 1.8, "rev-vdW-DF2": 1.8, "RPBE": -0.7, "ωB97M-V": 2.0}, "spread_in_decades": 0.7}]}, {"of": "From the adsorbed complex over saddle 1. The molecule can desorb instead, so this doesn't rank gases by how readily they react.", "rates": [{"celsius": 100, "log10_per_second": {"r²SCAN+rVV10": 4.9, "CCSD(T) on a cluster": 4.6, "HSE06-D3(BJ)": 4.8, "rev-vdW-DF2": 4.9, "RPBE": null, "ωB97M-V": 5.0}, "spread_in_decades": 0.4}, {"celsius": 200, "log10_per_second": {"r²SCAN+rVV10": 6.5, "CCSD(T) on a cluster": 6.2, "HSE06-D3(BJ)": 6.4, "rev-vdW-DF2": 6.5, "RPBE": null, "ωB97M-V": 6.5}, "spread_in_decades": 0.3}, {"celsius": 300, "log10_per_second": {"r²SCAN+rVV10": 7.5, "CCSD(T) on a cluster": 7.3, "HSE06-D3(BJ)": 7.4, "rev-vdW-DF2": 7.5, "RPBE": null, "ωB97M-V": 7.5}, "spread_in_decades": 0.2}, {"celsius": 400, "log10_per_second": {"r²SCAN+rVV10": 8.2, "CCSD(T) on a cluster": 8.0, "HSE06-D3(BJ)": 8.1, "rev-vdW-DF2": 8.2, "RPBE": null, "ωB97M-V": 8.2}, "spread_in_decades": 0.2}]}, {"of": "Backwards from the path's end over saddle 1. The molecule can desorb instead, so this doesn't rank gases by how readily they react.", "rates": [{"celsius": 100, "log10_per_second": {"r²SCAN+rVV10": 3.5, "CCSD(T) on a cluster": 3.6, "HSE06-D3(BJ)": 3.9, "rev-vdW-DF2": 3.4, "RPBE": null, "ωB97M-V": 4.5}, "spread_in_decades": 1.1}, {"celsius": 200, "log10_per_second": {"r²SCAN+rVV10": 5.6, "CCSD(T) on a cluster": 5.7, "HSE06-D3(BJ)": 5.9, "rev-vdW-DF2": 5.5, "RPBE": null, "ωB97M-V": 6.3}, "spread_in_decades": 0.8}, {"celsius": 300, "log10_per_second": {"r²SCAN+rVV10": 7.0, "CCSD(T) on a cluster": 7.0, "HSE06-D3(BJ)": 7.2, "rev-vdW-DF2": 6.9, "RPBE": null, "ωB97M-V": 7.6}, "spread_in_decades": 0.7}, {"celsius": 400, "log10_per_second": {"r²SCAN+rVV10": 7.9, "CCSD(T) on a cluster": 8.0, "HSE06-D3(BJ)": 8.1, "rev-vdW-DF2": 7.9, "RPBE": null, "ωB97M-V": 8.4}, "spread_in_decades": 0.5}]}]}, "notes": ["Where two minima follow each other on the path, the saddle between them wasn't located. They can differ in conformation or in bonding.", "A separate search over sites and conformers found no product of this equation alone that lies more than 0.05 eV below this path's.", "DFT's first path began at -0.38 eV from the reactants apart in r²SCAN+rVV10, had no saddle, and left the barrier unknown. It then tried the proposed paths that have saddles. This record gives the second path. The first's last energy is -0.29 eV."], "states": {"about": "All of these are r²SCAN+rVV10's, unless a key names another method. An atom's number is its place in the cell, and a bonded neighbour is any atom within about 1.3 times the sum of the covalent radii, which at a saddle can be a mere contact. Energies count from the surface before the step, with any arriving gas far away. An imaginary wavenumber is from DFT's curvature along a direction that the optimiser's model gave, so its size is a lower limit. Stiff vibrations are the harmonic ones above 1300 cm⁻¹, of the atoms around the reacting bonds alone. Bader's charges are left out where their basins were doubtful, and on a slab with covalent bonds between like atoms, where their signs can mislead. Löwdin's are on another scale, and are too positive by the electrons that their orbitals miss, as their mean shows. A slab's gap and edges are those of the whole thin slab at its k-points, surface states and underside included, so they aren't the material's own. Where a molecule has no bound empty level, its LUMO is a state of its box. The dipole is the whole cell's, and is positive where its positive end is on top.", "in_order": [{"state": "the surface before the step", "is": "a minimum", "lengths_Å": {"H101–Cl118": 4.66, "O97–H101": 0.96, "Si112–Cl118": 2.05}, "stiff_vibrations_per_cm": [3787], "bonded_neighbours_Å": {"O97": "H101 0.96, Si73 1.62", "H101": "O97 0.96", "Si112": "O105 1.61, Cl117 2.03, Cl118 2.05, Si114 2.34", "Cl118": "Si112 2.05"}, "bader_charges_e": {"O97": -1.46, "H101": 0.62, "Si112": 2.42, "Cl118": -0.77}, "loewdin_charges_e": {"O97": -0.77, "H101": 0.43, "Si112": 1.11, "Cl118": -0.23, "mean of all atoms": 0.07}, "gap_eV": {"r²SCAN+rVV10": 6.0, "HSE06-D3(BJ)": 6.79}, "band_edges_from_the_vacuum_eV": {"r²SCAN+rVV10": {"highest_filled": -7.78, "lowest_empty": -1.78}, "HSE06-D3(BJ)": {"highest_filled": -8.33, "lowest_empty": -1.54}}, "dipole_e_Å": -0.1}, {"state": "the arriving gas", "is": "a molecule of H₂O", "lengths_Å": {"O119–H120": 0.96}, "stiff_vibrations_per_cm": [1642, 3811, 3913], "bonded_neighbours_Å": {"O119": "H120 0.96, H121 0.96", "H120": "O119 0.96"}, "bader_charges_e": {"O119": -1.13, "H120": 0.57}, "loewdin_charges_e": {"O119": -0.73, "H120": 0.43, "mean of all atoms": 0.04}, "homo_lumo_gap_eV": {"r²SCAN+rVV10": 7.22, "HSE06-D3(BJ)": 7.97}}, {"state": "the adsorbed complex", "is": "a minimum off the path, the lowest that was found with the gas whole, which may lie at another site", "energy_eV": -0.66, "lengths_Å": {"O119–H120": 0.97, "O119–H102": 1.72, "H120–O97": 1.98}, "stiff_vibrations_per_cm": [1657, 3632, 3774, 3858], "bonded_neighbours_Å": {"O97": "H101 0.97, Si73 1.63", "H102": "O98 0.99", "O119": "H121 0.96, H120 0.97", "H120": "O119 0.97"}, "bader_charges_e": {"O97": -1.45, "H102": 0.66, "O119": -1.2, "H120": 0.62, "sum over the atoms from the gas": 0.01}, "loewdin_charges_e": {"O97": -0.76, "H102": 0.41, "O119": -0.7, "H120": 0.41, "mean of all atoms": 0.07}, "gap_eV": {"r²SCAN+rVV10": 6.03, "HSE06-D3(BJ)": 6.83}, "dipole_e_Å": -0.02}, {"state": "the path's start", "is": "a minimum", "energy_eV": -0.43, "lengths_Å": {"Si112–O119": 4.52, "H120–O97": 1.83, "H101–Cl118": 2.94, "O119–H120": 0.97, "O97–H101": 0.96, "Si112–Cl118": 2.05}}, {"state": "saddle 1", "is": "a saddle", "energy_eV": -0.12, "lengths_Å": {"Si112–O119": 2.62, "H120–O97": 1.87, "H101–Cl118": 3.32, "O119–H120": 0.97, "O97–H101": 0.96, "Si112–Cl118": 2.05}, "angles_deg": {"H120–O119–Si112": 114, "Cl118–Si112–O119": 74, "O119–H120–O97": 162, "H101–O97–H120": 93, "O97–H101–Cl118": 118, "Si112–Cl118–H101": 84}, "imaginary_wavenumber_per_cm": 50, "stiff_vibrations_per_cm": [1678, 3668, 3748, 3800], "bonded_neighbours_Å": {"O97": "H101 0.96, Si73 1.63", "H101": "O97 0.96", "Si112": "O105 1.62, Cl117 2.04, Cl118 2.05, Si114 2.34", "Cl118": "Si112 2.05", "O119": "H121 0.97, H120 0.97", "H120": "O119 0.97"}, "loewdin_charges_e": {"O97": -0.75, "H101": 0.43, "Si112": 1.14, "Cl118": -0.22, "O119": -0.72, "H120": 0.4, "mean of all atoms": 0.07}, "gap_eV": {"r²SCAN+rVV10": 5.58, "HSE06-D3(BJ)": 6.34}, "dipole_e_Å": -0.35}, {"state": "intermediate 1", "is": "a minimum", "energy_eV": -0.35, "lengths_Å": {"Si112–O119": 1.84, "H120–O97": 1.56, "H101–Cl118": 2.53, "O119–H120": 1.01, "O97–H101": 0.97, "Si112–Cl118": 2.21}}, {"state": "intermediate 2", "is": "a minimum", "energy_eV": -0.38, "lengths_Å": {"Si112–O119": 1.75, "H120–O97": 1.46, "H101–Cl118": 2.08, "O119–H120": 1.04, "O97–H101": 0.99, "Si112–Cl118": 2.53}}, {"state": "saddle 2", "is": "a saddle", "energy_eV": -0.38, "lengths_Å": {"Si112–O119": 1.74, "H120–O97": 1.42, "H101–Cl118": 2.0, "O119–H120": 1.05, "O97–H101": 1.0, "Si112–Cl118": 2.68}, "angles_deg": {"H120–O119–Si112": 120, "Cl118–Si112–O119": 79, "O119–H120–O97": 175, "H101–O97–H120": 90, "O97–H101–Cl118": 145, "Si112–Cl118–H101": 91}, "imaginary_wavenumber_per_cm": 25, "stiff_vibrations_per_cm": [1696, 2248, 3106, 3133], "bonded_neighbours_Å": {"O97": "H101 1.00, Si73 1.64", "H101": "O97 1.00", "Si112": "O105 1.61, O119 1.74, Cl117 2.10, Cl118 2.68, Si114 2.34", "Cl118": "Si112 2.68", "O119": "H121 1.00, H120 1.05, Si112 1.74", "H120": "O119 1.05"}, "bader_charges_e": {"O97": -1.47, "H101": 0.64, "Si112": 2.33, "Cl118": -0.71, "O119": -1.43, "H120": 0.68}, "loewdin_charges_e": {"O97": -0.74, "H101": 0.39, "Si112": 1.21, "Cl118": -0.49, "O119": -0.61, "H120": 0.41, "mean of all atoms": 0.07}, "gap_eV": {"r²SCAN+rVV10": 5.5, "HSE06-D3(BJ)": 6.24}, "dipole_e_Å": -0.52}, {"state": "the path's end", "is": "a minimum", "energy_eV": -0.74, "lengths_Å": {"Si112–O119": 1.64, "H120–O97": 0.99, "H101–Cl118": 1.33, "O119–H120": 1.67, "O97–H101": 1.67, "Si112–Cl118": 4.19}, "stiff_vibrations_per_cm": [2318, 3291, 3425], "bonded_neighbours_Å": {"O97": "H120 0.99, Si73 1.62", "H101": "Cl118 1.33", "Si112": "O105 1.62, O119 1.64, Cl117 2.05, Si114 2.35", "Cl118": "H101 1.33", "O119": "H121 0.98, Si112 1.64", "H120": "O97 0.99"}, "bader_charges_e": {"O97": -1.49, "H101": 0.42, "Si112": 2.55, "Cl118": -0.44, "O119": -1.48, "H120": 0.66}, "loewdin_charges_e": {"O97": -0.75, "H101": 0.27, "Si112": 1.28, "Cl118": -0.23, "O119": -0.74, "H120": 0.41, "mean of all atoms": 0.07}, "gap_eV": {"r²SCAN+rVV10": 6.12, "HSE06-D3(BJ)": 6.92}, "dipole_e_Å": -0.32}, {"state": "the surface after the step", "is": "a minimum", "lengths_Å": {"Si112–O119": 1.62, "H120–O97": 0.97, "O119–H120": 1.76}, "stiff_vibrations_per_cm": [3426, 3564], "bonded_neighbours_Å": {"O97": "H120 0.97, Si73 1.60", "Si112": "O105 1.61, O119 1.62, Cl117 2.04, Si114 2.33", "O119": "H121 0.98, Si112 1.62", "H120": "O97 0.97"}, "loewdin_charges_e": {"O97": -0.78, "Si112": 1.3, "O119": -0.75, "H120": 0.41, "mean of all atoms": 0.07}, "gap_eV": {"r²SCAN+rVV10": 6.19, "HSE06-D3(BJ)": 6.99}, "band_edges_from_the_vacuum_eV": {"r²SCAN+rVV10": {"highest_filled": -7.86, "lowest_empty": -1.66}, "HSE06-D3(BJ)": {"highest_filled": -8.43, "lowest_empty": -1.44}}, "dipole_e_Å": -0.06}, {"state": "the leaving gas", "is": "a molecule of HCl", "lengths_Å": {"H101–Cl118": 1.28}, "stiff_vibrations_per_cm": [2969], "bonded_neighbours_Å": {"H101": "Cl118 1.28", "Cl118": "H101 1.28"}, "bader_charges_e": {"H101": 0.29, "Cl118": -0.29}, "loewdin_charges_e": {"H101": 0.28, "Cl118": -0.19, "mean of all atoms": 0.05}, "homo_lumo_gap_eV": {"r²SCAN+rVV10": 7.77, "HSE06-D3(BJ)": 8.29}}]}, "structures": {"about": "Positions in Å of the reacting groups and the atoms that hold them, with the vacuum along +z. The slab is periodic in its plane, so two bonded atoms may be printed a cell apart. The minima and saddles are r²SCAN+rVV10's.", "the path's start": "Si73 4.91 7.38 12.31; O97 4.92 7.97 13.84; H101 4.46 8.80 14.01; O105 4.97 11.54 14.19; Si112 5.44 11.64 15.73; Si114 4.52 13.55 16.69; Cl117 7.46 11.61 15.90; Cl118 4.66 10.00 16.69; O119 6.88 7.36 15.71; H120 6.09 7.50 15.16; H121 6.74 7.90 16.49", "saddle 1": "Si73 4.87 7.38 12.32; O97 4.79 7.99 13.83; H101 4.14 8.69 13.97; O105 4.99 11.58 14.29; Si112 5.21 11.69 15.89; Si114 4.15 13.64 16.62; Cl117 7.13 12.09 16.46; Cl118 4.11 10.28 16.88; O119 6.48 9.41 15.56; H120 5.99 8.76 15.04; H121 7.40 9.29 15.29", "saddle 2": "Si73 4.87 7.37 12.37; O97 4.85 7.85 13.94; H101 4.04 8.27 14.34; O105 5.00 11.62 14.22; Si112 5.66 10.99 15.55; Si114 4.75 11.71 17.58; Cl117 7.60 11.79 15.58; Cl118 3.35 9.62 15.65; O119 6.24 9.37 15.31; H120 5.68 8.68 14.74; H121 7.19 9.22 15.07", "the path's end": "Si73 4.86 7.40 12.39; O97 4.71 7.93 13.92; H101 3.39 8.37 14.84; O105 5.07 11.62 14.24; Si112 6.01 11.11 15.46; Si114 4.84 11.65 17.43; Cl117 7.83 12.04 15.45; Cl118 2.50 8.82 15.71; O119 6.28 9.51 15.34; H120 5.37 8.48 14.39; H121 7.18 9.19 15.12"}, "run_times": ["search for the lowest product with the learned potential PET-MAD and D3(BJ), 2 runs (120 to 121 atoms): 274 to 592 s each on 16 vCPUs (AMD EPYC, Intel Xeon).", "first guesses at the step's saddles with the learned potential PET-MAD and D3(BJ), 2 runs (120 to 121 atoms): 275 to 400 s each on 16 vCPUs (AMD EPYC, Intel Xeon).", "relaxations with a learned potential, and not DFT, 3 runs (118 to 121 atoms): 21 to 41 s each on one shared H100.", "checks of the proposed structures with the learned potential PET-MAD and D3(BJ), 3 runs (120 to 121 atoms): 32 to 1,601 s each on 8 vCPUs (AMD EPYC, Intel Xeon).", "r²SCAN+rVV10 relaxation in our DFT code, with the learned potential PET-MAD choosing the steps, 16 runs (112 to 121 atoms): 29 to 228 s each on 16 vCPUs (AMD EPYC, Intel Xeon).", "r²SCAN+rVV10 single point in our DFT code, with a search for lower electronic states, 24 runs (112 to 121 atoms): 43 to 135 s each on 16 vCPUs (AMD EPYC, Intel Xeon).", "r²SCAN+rVV10 relaxation of a molecule in our DFT code, with the learned potential PET-MAD choosing the steps, 4 runs (2 to 8 atoms): 12 to 22 s each on 8 vCPUs (AMD EPYC).", "r²SCAN+rVV10 single point of a molecule in our DFT code, with a search for lower electronic states, 4 runs (2 to 8 atoms): 15 to 25 s each on 8 vCPUs (AMD EPYC).", "search for the step's paths with the learned potential PET-MAD and D3(BJ) (121 atoms): 4,687 s on 16 vCPUs (AMD EPYC).", "searches for saddles and their ends with a learned potential, and not DFT, 3 runs (121 atoms): 48 to 309 s each on one shared H100.", "turning groups about their bonds, with no energies: 2 s on 4 vCPUs (AMD EPYC).", "r²SCAN+rVV10 search for saddles and their ends in our DFT code, with the learned potential PET-MAD choosing the steps, 2 runs (121 atoms): 933 to 2,309 s each on 16 vCPUs (AMD EPYC).", "rev-vdW-DF2 single point of a molecule in our DFT code, with a search for lower electronic states, 3 runs (2 to 3 atoms): 11 to 24 s each on 8 vCPUs (AMD EPYC).", "RPBE single point of a molecule in our DFT code, with a search for lower electronic states, 3 runs (2 to 3 atoms): 6 to 11 s each on 8 vCPUs (AMD EPYC).", "HSE06-D3(BJ) single point of a molecule in our DFT code, with a search for lower electronic states, 3 runs (2 to 3 atoms): 12 to 22 s each on 8 vCPUs (AMD EPYC).", "ωB97M-V single point of a molecule in our DFT code, with a search for lower electronic states, 3 runs (2 to 3 atoms): 33 to 49 s each on 8 vCPUs (AMD EPYC).", "rev-vdW-DF2 single point in our DFT code, with a search for lower electronic states (118 atoms): 44 s on 16 vCPUs (AMD EPYC).", "RPBE single point in our DFT code, with a search for lower electronic states (118 atoms): 28 s on 16 vCPUs (AMD EPYC).", "HSE06-D3(BJ) single point in our DFT code, with a search for lower electronic states (118 atoms): 12 s on one H200.", "ωB97M-V single point in our DFT code, with a search for lower electronic states (118 atoms): 32 s on one H200.", "rev-vdW-DF2 single points on 3 structures in our DFT code, with a search for lower electronic states (121 atoms): 134 s on 16 vCPUs (AMD EPYC).", "RPBE single points on 3 structures in our DFT code, with a search for lower electronic states (121 atoms): 110 s on 16 vCPUs (AMD EPYC).", "HSE06-D3(BJ) single points on 3 structures in our DFT code, with a search for lower electronic states (121 atoms): 45 s on one H200.", "ωB97M-V single points on 3 structures in our DFT code, with a search for lower electronic states (121 atoms): 85 s on one H200.", "r²SCAN+rVV10 force constants by finite differences in our DFT code, 8 runs (118 to 121 atoms): 432 to 850 s each on 16 vCPUs (AMD EPYC).", "r²SCAN+rVV10 force constants by finite differences in our DFT code, 3 runs (2 to 3 atoms): 29 to 46 s each on 8 vCPUs (AMD EPYC).", "rev-vdW-DF2 single points on 5 structures in our DFT code, with a search for lower electronic states (121 atoms): 251 s on 16 vCPUs (AMD EPYC).", "RPBE single points on 5 structures in our DFT code, with a search for lower electronic states (121 atoms): 183 s on 16 vCPUs (AMD EPYC).", "HSE06-D3(BJ) single points on 5 structures in our DFT code, with a search for lower electronic states (121 atoms): 70 s on one H200.", "ωB97M-V single points on 5 structures in our DFT code, with a search for lower electronic states (121 atoms): 120 s on one H200.", "single points of a molecule or a capped cluster in HSE06-D3(BJ), ωB97M-V, r²SCAN+rVV10, in a triple-zeta basis, in our DFT code, 8 runs (2 to 18 atoms): 4 to 19 s each on 8 vCPUs (AMD EPYC).", "CCSD(T) of a molecule or a capped cluster in a triple-zeta basis, with MP2 in a quadruple-zeta one, in our DFT code, 6 runs (15 to 18 atoms): 45 to 87 s each on 16 vCPUs (AMD EPYC).", "CCSD(T) of a molecule or a capped cluster in a triple-zeta basis, with MP2 in a quadruple-zeta one, in our DFT code, 2 runs (2 to 3 atoms): 4 to 5 s each on 8 vCPUs (AMD EPYC)."]}